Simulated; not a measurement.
{"material": "amorphous SiO₂/largely crystalline HfO₂ with an oxide layer of 75% Y and 25% Ti", "family": "dipole layers between amorphous silica and largely crystalline hafnia", "design": {"dopant": "Ti", "codopant": "Y", "share": 75}, "added_cations_1e14_per_cm2": {"Ti": 1.81, "Y": 5.44}, "method": "Learned potentials made this structure. NEP89 quenched the two films, and PET-MAD relaxed them, and then, with every mass set to 25 u, melted the middle of the stack at 5000 K, held it at 3200 K for 4.5 ps, cooled it to 1400 K in 9 ps and then to 100 K, and relaxed it. r²SCAN at 500 eV (PAW, Γ point, dipole correction) then relaxed it for up to 12 steps, towards 0.12 eV/Å. Atoms tagged 0 stayed where the potentials put them, and those tagged 2 moved as one body. The undoped stacks' and crystalline oxides' values were calculated beforehand in the DFT code, with the same PAW files. A threshold shift is the vacuum step of a blank, which is the same stack with a layer of HfO₂, less this stack's.", "check_against_measurements": "This method missed its check: for six elements, differences between mean shifts were 0.32 V off, where 0.25 was allowed and predicting no change gives 0.44. That supports a large change's direction, and not its size. The other quantities are unchecked. Measured with Ti alone, in other stacks: about +0.25 V for 1 nm of its oxide (Maeng et al., Applied Physics Letters 96, 082905, 2010). Measured with Y alone, in other stacks: −0.14 V for 0.1 nm of its oxide, and −0.22 V for 0.7 nm (Zheng et al., IEEE Transactions on Electron Devices, 2022).", "limits": "There is no silicon channel, gate metal or fixed charge, and the layer was put at the interface by hand. The potentials have no explicit long-range electrostatics. PET-MAD's energies favour large dipoles more than r²SCAN's do, so it probably exaggerates differences between layers. The slab's free faces can set its gap. The melt's height is fixed by an assumed volume for each oxide, which the added thickness mostly repeats.", "note": "This is one small glass. Its step scatters from glass to glass by 0.6 to 1.2 V, depending on the layer, so only the mean of many is a prediction. A state's shares are as the DFT code divides it among the atoms, and another division would give other shares.", "zero_of_the_shifts": "The blank only adds HfO₂ to HfO₂, which should shift nothing, yet its vacuum step lies 0.26 ± 0.05 V from that of the stack with no layer, for an unknown cause. So the zero of these shifts is unsure by about that much, and those from the blank were mostly more negative than the measured ones. This layer's mean shift is negative from the blank and positive from the stack with no layer, so the calculation doesn't show which way it moves a threshold.", "threshold_shift_of_all_cells_V": {"mean": -0.217, "standard_error": 0.07, "cells": 128, "mean_from_the_stack_with_no_layer": 0.047}, "r2SCAN": {"vacuum_step_hafnia_less_silica_eV": -0.912, "slab_gap_eV": 3.592, "highest_filled_state_shares": {"O": 0.95, "Si": 0.0, "Hf": 0.05, "Y": 0.0, "Ti": 0.0}, "lowest_empty_state_shares": {"O": 0.22, "Si": 0.0, "Hf": 0.02, "Y": 0.01, "Ti": 0.74}, "threshold_shift_V": -0.516, "largest_force_left_eV_per_angstrom": 0.132, "dopants": {"Ti": {"effective_coordination_number": 5.02, "oxygen_bond_angstrom": 1.929, "share_of_its_oxygens_on_Si": 0.3, "share_of_its_oxygens_on_Hf": 0.6}, "Y": {"effective_coordination_number": 5.76, "oxygen_bond_angstrom": 2.29, "share_of_its_oxygens_on_Si": 0.37, "share_of_its_oxygens_on_Hf": 0.59}}, "Si_O_Si_bridges": 41, "oxygens_on_one_Si": 14, "O_O_bonds": 0}, "structure_from_the_learned_potentials": {"cell_angstrom": [10.5, 10.5, 29.0], "elements": "O Si Si Si O O O Si O O O Si Si O Si O Si Si Si O Si O O Si O O O Si Si O O O O O Si O O Si O O Si O O O O Si O O Si O O O O Si O Si O O O Si Si O O Si O O O O O O O O O O O O O O O Hf O O O Hf O O O Hf O O Hf O Hf O O O O Hf O O O Hf O O Hf O O Hf Hf Hf O O O Hf O Hf O O O O O Hf Hf Hf Hf O O O Hf Hf O O Hf O O O Hf Hf Hf O Hf O O O Y O O O O O O O O Y Y Y O Y O Ti O O Y O Ti", "tags": "001111000001101110010001101001100011101001111100110101001111100011011110122121111112121212212111211222211221211221212212121221111222122211212221111111111111111111111", "positions_angstrom": [[3.377, 3.662, 5.832], [4.443, 4.417, 6.815], [7.264, 6.67, 8.89], [6.214, 5.004, 14.232], [4.863, 7.258, 10.992], [0.058, 7.112, 12.505], [4.053, 10.207, 8.28], [3.452, 9.07, 7.277], [10.32, 10.194, 5.645], [0.429, 7.787, 6.928], [9.6, 4.135, 7.143], [5.641, 8.712, 11.304], [4.057, 0.354, 9.778], [0.727, 4.237, 5.188], [5.244, 0.943, 15.359], [4.619, 1.888, 9.825], [0.221, 8.145, 11.231], [1.226, 7.245, 8.277], [0.24, 4.218, 8.262], [6.115, 8.478, 12.823], [5.361, 7.169, 6.76], [0.87, 9.965, 8.1], [9.397, 2.346, 5.154], [8.375, 9.052, 9.871], [0.257, 1.034, 10.299], [4.699, 8.564, 6.373], [7.151, 6.203, 14.801], [9.644, 3.925, 5.556], [10.428, 0.563, 8.775], [1.158, 9.344, 11.66], [8.976, 10.296, 9.087], [4.219, 6.012, 6.693], [7.773, 5.666, 7.787], [6.551, 6.678, 5.768], [1.446, 0.384, 11.274], [4.669, 4.476, 10.74], [10.384, 3.753, 9.753], [0.819, 9.331, 6.6], [5.848, 5.593, 12.718], [2.749, 7.837, 8.115], [1.814, 3.294, 6.034], [8.472, 7.721, 8.967], [2.522, 0.43, 10.108], [6.87, 3.559, 14.252], [5.346, 2.231, 16.416], [1.234, 5.969, 12.923], [6.019, 4.172, 6.423], [0.948, 5.666, 8.373], [8.35, 0.263, 14.91], [8.472, 9.681, 13.794], [9.992, 1.498, 7.522], [9.166, 8.656, 11.243], [1.41, 1.772, 5.624], [3.902, 3.365, 9.82], [2.364, 9.515, 6.149], [7.235, 5.285, 6.278], [9.447, 7.48, 15.514], [2.387, 3.189, 10.392], [0.669, 7.694, 9.758], [0.949, 3.726, 11.017], [5.535, 5.764, 11.132], [4.112, 3.984, 8.34], [5.928, 7.349, 8.288], [10.37, 1.303, 5.94], [6.934, 5.912, 10.296], [0.224, 3.039, 12.283], [1.483, 3.366, 7.632], [6.842, 9.134, 10.304], [4.63, 9.922, 10.977], [1.34, 5.222, 11.482], [2.603, 6.657, 13.263], [8.346, 4.826, 5.161], [2.047, 10.42, 16.54], [3.476, 5.606, 22.028], [10.475, 0.355, 22.025], [7.322, 1.772, 17.867], [6.974, 8.134, 21.838], [10.497, 1.608, 18.241], [1.638, 9.467, 19.926], [1.73, 0.441, 18.511], [5.246, 7.445, 20.241], [8.749, 1.738, 20.152], [10.434, 6.797, 18.121], [10.476, 4.132, 23.414], [0.001, 9.556, 18.096], [8.724, 2.838, 23.785], [8.796, 9.414, 19.894], [1.725, 1.469, 22.308], [3.535, 7.069, 18.325], [5.224, 8.091, 23.793], [3.476, 4.131, 23.411], [4.955, 4.36, 19.222], [5.227, 1.468, 22.308], [6.934, 4.388, 17.171], [8.739, 6.949, 20.256], [1.917, 0.976, 12.679], [3.474, 2.88, 21.824], [10.466, 3.173, 14.296], [5.146, 1.75, 20.02], [1.729, 5.279, 23.845], [3.475, 0.353, 22.022], [8.725, 6.724, 22.325], [1.724, 2.838, 23.778], [1.64, 4.264, 19.319], [1.832, 6.038, 18.149], [8.726, 0.035, 23.842], [10.476, 5.608, 22.032], [7.103, 8.1, 19.67], [10.474, 9.388, 23.42], [0.181, 8.872, 16.167], [1.729, 6.942, 20.133], [5.225, 2.837, 23.78], [10.468, 2.884, 21.827], [7.566, 2.89, 16.015], [5.226, 5.278, 23.843], [10.407, 8.155, 19.719], [10.466, 8.135, 21.839], [8.722, 8.092, 23.8], [3.758, 9.85, 18.548], [6.974, 2.882, 21.825], [4.97, 10.235, 16.386], [8.725, 1.471, 22.31], [8.743, 0.357, 18.504], [5.227, 6.72, 22.321], [6.977, 4.13, 23.413], [4.642, 7.589, 16.036], [6.659, 9.926, 18.771], [0.581, 9.924, 14.518], [5.287, 0.773, 18.217], [3.475, 9.387, 23.417], [6.977, 5.607, 22.03], [1.726, 0.034, 23.839], [10.438, 3.036, 19.683], [5.224, 0.033, 23.84], [1.722, 8.092, 23.792], [8.727, 5.28, 23.846], [3.384, 8.313, 19.829], [3.434, 3.167, 19.658], [6.975, 9.386, 23.419], [1.774, 1.748, 20.191], [1.725, 6.721, 22.322], [6.976, 0.353, 22.025], [3.473, 8.131, 21.836], [7.025, 6.991, 18.025], [4.425, 7.383, 13.916], [3.246, 9.243, 14.597], [4.005, 1.34, 14.447], [9.272, 3.989, 15.849], [0.63, 5.065, 14.101], [9.052, 1.724, 14.735], [1.832, 7.757, 16.578], [9.06, 4.239, 19.011], [1.539, 2.275, 15.049], [3.404, 3.225, 15.779], [7.058, 3.421, 19.476], [8.382, 7.65, 13.584], [8.776, 10.247, 16.405], [5.165, 5.836, 17.359], [3.282, 1.962, 18.032], [2.096, 0.36, 14.449], [2.954, 4.851, 17.039], [4.786, 5.001, 15.019], [8.674, 5.875, 17.006], [6.794, 0.866, 14.91], [3.419, 8.87, 16.416]]}, "structure_after_r2SCAN": {"cell_angstrom": [10.5, 10.5, 29.0], "elements": "O Si Si Si O O O Si O O O Si Si O Si O Si Si Si O Si O O Si O O O Si Si O O O O O Si O O Si O O Si O O O O Si O O Si O O O O Si O Si O O O Si Si O O Si O O O O O O O O O O O O O O O Hf O O O Hf O O O Hf O O Hf O Hf O O O O Hf O O O Hf O O Hf O O Hf Hf Hf O O O Hf O Hf O O O O O Hf Hf Hf Hf O O O Hf Hf O O Hf O O O Hf Hf Hf O Hf O O O Y O O O O O O O O Y Y Y O Y O Ti O O Y O Ti", "tags": "001111000001101110010001101001100011101001111100110101001111100011011110122121111112121212212111211222211221211221212212121221111222122211212221111111111111111111111", "positions_angstrom": [[3.377, 3.662, 5.832], [4.443, 4.417, 6.815], [7.28, 6.688, 8.872], [6.32, 5.414, 14.149], [4.91, 7.415, 10.874], [0.137, 7.229, 12.489], [4.053, 10.207, 8.28], [3.452, 9.07, 7.277], [10.32, 10.194, 5.645], [0.429, 7.787, 6.928], [9.6, 4.135, 7.143], [5.698, 8.85, 11.168], [4.04, 0.424, 9.747], [0.727, 4.237, 5.188], [5.429, 1.446, 15.357], [4.605, 1.952, 9.823], [0.242, 8.253, 11.208], [1.226, 7.245, 8.277], [0.24, 4.218, 8.262], [6.277, 8.686, 12.655], [5.361, 7.169, 6.76], [0.87, 9.965, 8.1], [9.397, 2.346, 5.154], [8.385, 9.072, 9.812], [0.25, 1.134, 10.266], [4.699, 8.564, 6.373], [7.251, 6.648, 14.6], [9.644, 3.925, 5.556], [10.428, 0.563, 8.775], [1.068, 9.519, 11.68], [8.996, 10.311, 9.058], [4.219, 6.012, 6.693], [7.773, 5.666, 7.787], [6.551, 6.678, 5.768], [1.444, 0.527, 11.249], [4.67, 4.594, 10.713], [10.408, 3.85, 9.786], [0.819, 9.331, 6.6], [5.78, 5.836, 12.657], [2.749, 7.837, 8.115], [1.814, 3.294, 6.034], [8.497, 7.73, 8.933], [2.502, 0.458, 10.066], [7.022, 3.995, 14.177], [5.598, 2.778, 16.354], [1.467, 6.235, 12.82], [6.019, 4.172, 6.423], [0.948, 5.666, 8.373], [8.507, 0.719, 14.91], [8.654, 10.163, 13.761], [9.992, 1.498, 7.522], [9.148, 8.692, 11.21], [1.41, 1.772, 5.624], [3.915, 3.438, 9.838], [2.364, 9.515, 6.149], [7.235, 5.285, 6.278], [9.607, 7.946, 15.452], [2.401, 3.273, 10.405], [0.685, 7.761, 9.751], [1.008, 3.916, 11.018], [5.526, 5.904, 11.072], [4.112, 3.984, 8.34], [5.928, 7.349, 8.288], [10.37, 1.303, 5.94], [6.957, 5.965, 10.288], [0.288, 3.321, 12.329], [1.483, 3.366, 7.632], [6.838, 9.257, 10.114], [4.654, 10.046, 10.957], [1.495, 5.406, 11.416], [2.753, 7.119, 12.946], [8.346, 4.826, 5.161], [2.501, 10.889, 16.572], [3.803, 6.468, 21.922], [10.802, 1.217, 21.919], [7.653, 2.473, 17.793], [7.302, 8.995, 21.732], [10.824, 2.345, 18.13], [1.916, 10.231, 19.843], [2.066, 1.173, 18.424], [5.546, 8.194, 20.113], [9.076, 2.532, 20.05], [10.743, 7.61, 17.964], [10.803, 4.994, 23.307], [0.318, 10.289, 17.993], [9.051, 3.7, 23.679], [9.115, 10.188, 19.821], [2.052, 2.331, 22.201], [3.799, 8.088, 18.042], [5.552, 8.953, 23.687], [3.803, 4.993, 23.304], [5.246, 5.19, 19.146], [5.554, 2.33, 22.201], [7.178, 5.013, 17.084], [9.071, 7.729, 20.144], [2.006, 1.212, 12.583], [3.801, 3.742, 21.718], [10.686, 3.572, 14.322], [5.512, 2.634, 19.893], [2.056, 6.14, 23.738], [3.802, 1.215, 21.916], [9.052, 7.586, 22.219], [2.052, 3.7, 23.672], [1.907, 5.067, 19.246], [2.166, 6.849, 18.032], [9.053, 0.897, 23.735], [10.803, 6.47, 21.926], [7.413, 8.834, 19.555], [10.802, 10.25, 23.314], [0.342, 9.286, 16.187], [2.085, 7.725, 19.993], [5.553, 3.699, 23.673], [10.795, 3.746, 21.72], [7.79, 3.465, 15.943], [5.553, 6.139, 23.737], [10.723, 8.942, 19.625], [10.794, 8.997, 21.732], [9.05, 8.954, 23.694], [4.115, 10.88, 18.906], [7.301, 3.743, 21.719], [5.15, 10.784, 16.45], [9.052, 2.333, 22.204], [9.08, 1.081, 18.412], [5.555, 7.582, 22.215], [7.304, 4.992, 23.307], [4.989, 8.147, 15.803], [6.984, 10.645, 18.691], [0.801, 10.418, 14.631], [5.617, 1.496, 18.191], [3.803, 10.248, 23.31], [7.305, 6.468, 21.924], [2.054, 0.896, 23.732], [10.76, 3.787, 19.573], [5.552, 0.895, 23.733], [2.05, 8.954, 23.686], [9.054, 6.141, 23.739], [3.718, 9.141, 19.738], [3.71, 3.994, 19.527], [7.303, 10.248, 23.313], [2.084, 2.557, 20.087], [2.053, 7.583, 22.215], [7.304, 1.215, 21.919], [3.8, 8.993, 21.73], [7.337, 7.65, 17.948], [4.553, 7.75, 13.77], [3.466, 9.721, 14.421], [4.182, 1.846, 14.453], [9.495, 4.559, 15.727], [1.168, 5.319, 14.097], [9.231, 2.186, 14.804], [2.068, 8.195, 16.259], [9.38, 4.994, 18.858], [1.755, 2.665, 15.053], [3.57, 3.787, 15.817], [7.337, 4.17, 19.388], [8.503, 8.111, 13.546], [8.931, 10.701, 16.401], [5.479, 6.52, 17.248], [3.514, 2.769, 17.906], [2.321, 0.825, 14.392], [3.296, 5.539, 17.083], [4.944, 5.47, 15.017], [8.966, 6.425, 17.022], [6.96, 1.312, 14.867], [3.663, 9.333, 16.217]]}, "run_times": ["melt and quench of 2 cells with the learned potential PET-MAD, 64 runs (165 atoms): 2,120 to 9,281 s each on 4 vCPUs (AMD EPYC, Intel Xeon).", "r²SCAN relaxation, 128 runs (165 atoms): 113 to 1,138 s each on 16 vCPUs (AMD EPYC, Intel Xeon).", "HSE06 single point, 4 runs (165 atoms): 720 to 931 s each on 16 vCPUs (Intel Xeon)."]}